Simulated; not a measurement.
{"formula": "HfGe2O6", "space_group": "C2/c", "property": "lattice thermal conductivity", "of": {"temperature_K": 600}, "method": {"name": "the phonons' Boltzmann equation by relaxation times, with three-phonon and isotope scattering, and wave-like tunnelling between branches, on forces from r²SCAN", "program": "The DFT code and phono3py 4.13, with our own scripts for the force constants", "known_error": "In our tests near 300 K, some in PBEsol, crystals that were too anharmonic for this method or had imaginary modes came out at 0.3 to 4 times the measured value."}, "notes": ["The crystal is taken as perfectly ordered, and any mixing of its elements on one kind of site, as in a solid solution, would usually lower the conductivity, and greatly if their masses differ widely.", "An element's sites are numbered in the order in which the structure lists them.", "Wavevectors q are in the reciprocal axes of the conventional cell.", "The values leave out spin–orbit coupling.", "The remaining notes are on the crystal's structure and ground state.", "The gap in r²SCAN is typically 20 to 30% too narrow, by our tests."], "caution": "Some of these results are doubtful; see the notes after them.", "values": {"conductivity_W_per_m_K": null}, "structure": {"cell": {"a": 10.187, "b": 9.296, "c": 5.649, "beta": 109.46}, "sites": [["Hf", "4e", 0, 0.107, 0.25], ["Ge", "8f", 0.2012, 0.417, 0.2505], ["O", "8f", 0.1147, 0.0627, 0.6298], ["O", "8f", 0.134, 0.4913, 0.953], ["O", "8f", 0.1456, 0.2405, 0.2303]], "relaxed_in": "r²SCAN", "starting_structure": "a calculated one from the Alexandria database"}, "ground_state": {"method": "r²SCAN", "program": "dft", "energy_above_hull_meV_per_atom": 63, "magnetic_order": "none"}, "notes_on_the_results": {"notes": ["The conductivity isn't settled, since the fitted force constants give imaginary phonons, among them one of 8i cm⁻¹ at the zone-boundary point q = (1, 0, 0) (in the Brillouin zone of C2/c), with 57% of its kinetic energy on O (47% on O2), 26% on Hf and 18% on Ge, which may be the fit's error or a real instability.", "With the imaginary modes simply left out, phono3py gives 2.1 W/(m K) at 600 K, as a mean over directions, with principal values from 1.6 to 3.0. That is by relaxation times and tunnelling, and without four-phonon scattering. It may be far off, and counts as no value. In our test in DFT, five real crystals with modes of up to 110i cm⁻¹ came out at 0.3 to 1.9 times their measured conductivities.", "In its harmonic spectrum, by frozen waves, a mode at Γ or on the zone's boundary is too soft, beside the calculation's noise, to be sure of its frequency or that it's real."]}, "run_times": {"this_property": ["Drawing of randomly displaced supercells: 2 s on 4 vCPUs (AMD EPYC).", "r²SCAN single point, 20 runs: from 14 s (54 atoms, 4 k-points) to 44 s (90 atoms, 2 k-points) on 4 vCPUs (AMD EPYC), summing to 9.3 min.", "r²SCAN single point, 62 runs: from 8 s (72 atoms, 4 k-points) to 34 s (72 atoms, 2×2×2 k-mesh) on 16 vCPUs, summing to 16 min.", "r²SCAN DFPT permittivity and Born charges with their ground state (18 atoms, 36 k-points, further k-points of its own for the field's response): 19 s on 16 vCPUs (AMD EPYC).", "phono3py, harmonic phonons, after a fit of force constants to given forces (18 atoms, 350 q-points): 1.7 min on 16 vCPUs (AMD EPYC).", "phono3py, phonon Boltzmann transport by relaxation times with three-phonon scattering, after a fit of force constants to given forces (18 atoms, 350 q-points): 3.4 min on 16 vCPUs (AMD EPYC).", "Together these used 6.4 vCPU-hours."]}}